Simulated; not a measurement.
{"formula": "CaV2(PO4)3", "space_group": "C2", "property": "altermagnetism and spin splitting", "method": {"name": "r²SCAN+U (U = 1 eV on V)", "program": "dft", "known_error": "Its classing of a given order agreed with a second analysis for all 137 antiferromagnets in our tests, so it is as sure as the calculated order and structure."}, "notes": ["In the calculated order, spins are opposed in all of the V1–V1 pairs at 4.49 Å and in none of the V2–V2 pairs at 4.56 Å. An element's sites are numbered as they come in the structure. The real crystal's pattern can be another.", "The remaining notes are on the crystal's structure and ground state.", "In our tests on oxides, the gap in r²SCAN with a U missed measured ones by 0.5 eV on average, and was about as often too wide as too narrow.", "r²SCAN+U can choose the wrong magnetic order, or give one to a crystal that really has none.", "With a U, an order of the d orbitals can distort a crystal far more than it really does."], "structure": {"cell": {"a": 14.792, "b": 8.54, "c": 8.753, "beta": 124.6}, "sites": [["Ca", "4c", 0.249, 0, 0.2469], ["V", "4c", 0.1037, 0.0015, 0.8116], ["V", "4c", 0.1049, 0.5007, 0.3164], ["P", "2a", 0, 0.2118, 0], ["P", "2b", 0, 0.2881, 0.5], ["P", "4c", 0.1443, 0.6463, 0.9991], ["P", "4c", 0.1436, 0.8577, 0.5003], ["O", "4c", 0.0363, 0.9115, 0.3215], ["O", "4c", 0.0445, 0.5808, 0.8207], ["O", "4c", 0.0605, 0.1876, 0.6772], ["O", "4c", 0.0698, 0.3068, 0.1765], ["O", "4c", 0.0808, 0.1029, 0.9908], ["O", "4c", 0.0879, 0.3878, 0.5076], ["O", "4c", 0.1479, 0.619, 0.1728], ["O", "4c", 0.1502, 0.9043, 0.6757], ["O", "4c", 0.1531, 0.6793, 0.505], ["O", "4c", 0.1542, 0.8264, 0.9872], ["O", "4c", 0.2361, 0.9351, 0.4978], ["O", "4c", 0.2448, 0.5751, 0.011]], "relaxed_in": "r²SCAN+U (U = 1 eV on V)", "starting_structure": "a guess, made by putting other elements into another crystal's structure, and relaxing or resizing it with learned potentials"}, "values": {"is_altermagnet": false, "largest_spin_moment_within_a_sphere_μB": 1.51, "best_other_order_less_best_altermagnet_meV_per_magnetic_atom": -1.9}, "ground_state": {"method": "r²SCAN+U", "program": "dft", "energy_above_hull_meV_per_atom": 1, "magnetic_order": "antiferromagnetic"}, "notes_on_the_results": {"notes": ["It isn't an altermagnet, since a translation takes one spin's atoms to the other's, which makes the two spins' bands the same at every k-point. Of the orders that were searched, the best altermagnet lies 1.9 meV per V higher. That compares the best order of each sort on the structure and k-points of the search's rougher runs, and so leaves out what each gains by relaxing.", "The remaining notes are on the crystal's structure and ground state.", "The crystal's structure is within 0.1 Å of space group R32.", "The crystal's relaxation began in space group R-3c with 36 atoms in the primitive cell, and didn't keep that symmetry."]}}